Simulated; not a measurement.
{"formula": "HfCu2Zn3", "space_group": "P6/mmm", "property": "orbital make-up of the electronic states", "method": {"name": "r²SCAN, with Löwdin's projections of the states", "program": "our DFT code", "known_error": "In our tests on 61 crystals, our DFT code and VASP agreed within 0.05 eV on a centre and 1 point on a share nine times in ten, but another choice of orbitals often changes a share by 10 to 60% of itself, and typically moves a centre by 0.1 eV, or by 0.3 for an early metal's d and 0.7 for a metal's p."}, "notes": ["Our DFT code projects the states on free atoms' orbitals, made orthogonal by Löwdin's method, and our own script averages over energy, so counts and shares are approximate.", "A shell's centre is the mean energy of the middle 80% of its filled states, over all its element's atoms, and its marks are the means around their 10% and 90% points. Its count includes its share of the bonds, so a formally empty shell has one too.", "In our tests against measurement (in arXiv:1505.05245 and arXiv:2007.11150), r²SCAN put the d states of Zn and Cd 1.6 to 3.2 eV too high.", "Energies are from the Fermi level, and states are counted down to −12 eV, or −17 for Hf 5d and Zn 3d. A shell may have gaps between its marks, so its centre is a mean and needn't be a level. Weight in a distant band can pull a mark far out, and the centre too.", "Densities of states are of both spins, and are converged to about 5%, except beside narrow peaks and in dips. Those at the Fermi level are averaged over about 0.1 eV, so beside a steep edge they take in its tail.", "These states are calculated without spin–orbit coupling, which would split Hf 5d."], "caution": "Some of these results are doubtful; see the notes after them.", "values": {"filled_shells": {"Hf 5d": {"electrons_per_atom": 3.5, "centre_eV": -2.24, "lower_mark_eV": -6.3, "upper_mark_eV": -0.4}, "Cu 3d": {"electrons_per_atom": 9.7, "centre_eV": -3.69, "lower_mark_eV": -4.6, "upper_mark_eV": -2.9}, "Zn 3d": {"electrons_per_atom": 10.0, "centre_eV": -7.71, "lower_mark_eV": -8.4, "upper_mark_eV": -7.1}}, "states_at_the_fermi_level_per_eV_per_atom": 0.3, "mean_states_per_eV_per_atom_in_ranges_from_the_fermi_level": {"−1.5 to 0 eV": 0.43, "−0.3 to 0 eV": 0.3, "0 to 0.3 eV": 0.33, "0 to 1.5 eV": 0.36}, "shares_at_the_fermi_level_percent": {"Hf 5d": 44, "Cu 3d": 9, "Zn 3d": 1, "the rest": 46}, "states_at_the_fermi_level_per_eV_per_atom_of_its_element": {"Hf 5d": 0.78, "Cu 3d": 0.083, "Zn 3d": 0.008}}, "structure": {"cell": {"a": 4.916, "c": 4.099}, "sites": [["Hf", "1a", 0, 0, 0], ["Cu", "2c", "1/3", "2/3", 0], ["Zn", "3g", 0.5, 0, 0.5]], "relaxed_in": "r²SCAN", "starting_structure": "a calculated one from the Alexandria database"}, "ground_state": {"method": "r²SCAN", "program": "our DFT code", "energy_above_hull_meV_per_atom": 23, "magnetic_order": "none"}, "notes_on_the_results": {"notes": ["Within 1.5 eV of the Fermi level the density of states, per eV and atom and averaged over about 0.1 eV, is highest (0.62) at −0.90 eV. Within 1.5 eV of the Fermi level it is lowest (0.26) at +1.10 eV.", "The rest of the states lies in shells that aren't named, such as most elements' outer s, or in no orbital, as between the atoms. At the Fermi level it is so large that the named shells are a poor description. Most metals' empty p shells aren't projected on, so their neighbours' counts and shares take in part of that weight."]}, "run_times": {"this_property": ["Our DFT code, r²SCAN single point with density of states (6 atoms, 576 k-points, 16×16×16 k-mesh for the density of states): 27 s on 4 vCPUs (Intel Xeon)."]}}